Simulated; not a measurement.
{"formula": "Sr3CoFe2O9", "space_group": "C2/m", "property": "magnetocrystalline anisotropy and orbital moments", "method": {"name": "r²SCAN with spin–orbit coupling, by second variation with a local stand-in for r²SCAN's exchange–correlation kernel in the spins' response", "program": "dft", "known_error": "On 20 ferromagnetic metals in our tests, given their measured structures and orders, it had the measured easy direction for 15 and the anisotropy constant within a factor of two for 10, but another order can reverse its sign."}, "notes": ["The finest k-mesh has 1,920 points, with 102 empty bands and a smearing of 0.1 eV.", "An element's sites are numbered as they come in the structure.", "The remaining notes are on the crystal's structure and ground state.", "r²SCAN+U can choose the wrong magnetic order, or give one to a crystal that really has none.", "With a U, an order of the d orbitals can distort a crystal far more than it really does."], "caution": "The crystal's structure or ground state is in some doubt; see the notes after the results.", "values": {"anisotropy_constant_MJ_per_m3": null}, "structure": {"cell": {"a": 9.408, "b": 5.467, "c": 6.664, "beta": 90.92}, "sites": [["Sr", "2a", 0, 0, 0], ["Sr", "4i", 0.3348, 0, 0.3335], ["Co", "2c", 0, 0, 0.5], ["Fe", "4i", 0.3336, 0, 0.8335], ["O", "2b", 0, 0.5, 0], ["O", "4e", 0.25, 0.25, 0], ["O", "4i", 0.1528, 0, 0.6656], ["O", "8j", 0.092, 0.2579, 0.331]], "relaxed_in": "r²SCAN+U (U = 2.3 eV on Co and 2.5 eV on Fe)", "starting_structure": "a calculated one from the Alexandria database"}, "ground_state": {"method": "r²SCAN+U", "program": "dft", "energy_above_hull_meV_per_atom": 21, "magnetic_order": "ferromagnetic"}, "notes_on_the_results": {"notes": ["None of the figures below is given as a value, since it is an oxide or a halide that comes out as a metal, which is often false and then spoils the anisotropy.", "Spin–orbit coupling is added to the collinear state by second variation. In r²SCAN the spin moments within atomic spheres are Co 2.35, Fe 3.05, O1 0.09, O2 0.15, O4 0.11, O3 0.27 μB. This calculation leaves out the U, so its moments and gap differ from the ground state's. The net spin moment gives μ₀M = 0.73 T. The magnetic atoms are taken to be those of Co and Fe.", "The easiest direction comes out as [0.97 0 1]. Spins along [−0.51 0 1] cost 0.47 meV per magnetic atom more, and along b, the hardest, 0.49. The barrier between the first two is K = 1.32 MJ/m³, to within about 0.01 from the k-points and their smearing.", "Orbital moments within atomic spheres, in second variation, with the spins along [0.97 0 1] and then along [−0.51 0 1], and positive where parallel to the atom's spin: Co 0.079 and 0.055; Fe 0.009 and 0.011; O1 0.000 and 0.003; O2 0.003 and 0.002; O3 0.000 and 0.004 μB.", "The remaining notes are on the crystal's structure and ground state.", "The crystal's relaxation began in space group P-3m1 with 15 atoms in the primitive cell, and didn't keep that symmetry.", "The crystal comes out as a metal with its U, which suits insulators: a U favours moments, and an order of charges or orbitals that would open a gap can be missed."]}, "run_times": {"this_property": ["r²SCAN single point with force-theorem magnetic anisotropy, 2 runs (15 atoms, 240 k-points, spin-polarised): 58 s and 11 min (1,920-point k-mesh for the non-self-consistent bands) on 16 vCPUs (AMD EPYC).", "pymatgen, Ewald sums of magnetic dipoles: 1 s on 4 vCPUs (AMD EPYC).", "Together these used 3.2 vCPU-hours."]}}